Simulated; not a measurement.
{"formula": "Ca4Al6O12Te", "space_group": "I-43m", "property": "surface energy and band edges", "of": {"face": "(1 1 1)", "terminations": ["3 Ca, with Te at 1.04 Å beneath it as cut", "Al6O3, with 3 O at 0.58 Å beneath it as cut"]}, "method": {"name": "r²SCAN on a slab", "program": "dft"}, "notes": ["The cut breaks 4.1 Al–O (1.75 Å), 4.1 Ca–O (2.28 Å) and 0.7 Ca–Te (3.12 Å) bonds per nm², besides 4.1 Ca–O (3.09 Å) contacts, for the two new faces together.", "The slab's two sides differ, so its energy and stress are their means, and any pair of numbers is in the order of the terminations.", "The slab is bare and stoichiometric. A learned potential (PET-OMat) chose its cut.", "The values leave out spin–orbit coupling.", "The remaining notes are on the crystal's structure and ground state.", "The gap in r²SCAN is typically 20 to 30% too narrow, by our tests.", "With spin–orbit coupling a gap in r²SCAN is usually too narrow, so it needn't be nearer the real one than the gap without."], "caution": "Some of these results are doubtful; see the notes after them.", "structure": {"cell": {"a": 9.161}, "sites": [["Ca", "8c", 0.1968, 0.1968, 0.1968], ["Al", "12d", 0.25, 0.5, 0], ["O", "24g", 0.1504, 0.1504, 0.4371], ["Te", "2a", 0, 0, 0]], "relaxed_in": "r²SCAN", "starting_structure": "a calculated one from the Materials Project", "slab": {"atoms": 138, "thickness_A": 15.9, "surface_cell": {"a": 12.96, "b": 12.96, "gamma": 60.0}}}, "values": {"mean_surface_energy_J_per_m2": null, "ionisation_energy_eV": null, "electron_affinity_eV": null}, "ground_state": {"method": "r²SCAN", "program": "dft", "energy_above_hull_meV_per_atom": 0, "magnetic_order": "none"}, "notes_on_the_results": {"notes": ["As cut, the slab has an electric field inside, from a polar cut or from charge that passes between its sides, and it wasn't relaxed. Another termination of this face needn't have one. Such a field tilts a slab's levels, and makes its energy depend on its thickness. So its figures are unreliable, and none is given as a value."], "on_the_method": {"known_error": "None applies, since it gives no value."}}, "run_times": {"this_property": ["The learned potential PET-OMat, first guess at the structure, which DFT may not use (23 atoms): 10 s on 4 vCPUs (AMD EPYC).", "The learned potential PET-OMat, screening and relaxations of candidate slabs, 6 runs: from 2.1 min (at most 128 atoms, 1 face) to 8.2 min (at most 128 atoms, 7 faces) on 16 vCPUs (AMD EPYC), summing to 23 min.", "r²SCAN single point, 20 runs: from 32 s (69 atoms, 9 k-points, cell with vacuum) to 9.7 min (138 atoms, 24 k-points, cell with vacuum) on 16 vCPUs (AMD EPYC), summing to 54 min.", "r²SCAN single point, 6 runs (23 atoms): from 10 s (54 k-points) to 5.0 min (539 k-points) on 4 vCPUs, summing to 7.6 min.", "r²SCAN relaxation in a fixed cell (69 atoms, 4 k-points, cell with vacuum, 15 steps): 7 s on one H100 GPU.", "r²SCAN relaxation in a fixed cell (115 atoms, 4 k-points, cell with vacuum, 9 steps): 95 s on 16 vCPUs (AMD EPYC).", "r²SCAN single point with band energies (115 atoms, 9 k-points, bands at 12 k-points, cell with vacuum): 2.0 min on 16 vCPUs (AMD EPYC).", "r²SCAN single point with band energies (23 atoms, 3×3×3 k-mesh, bands at 1 k-point): 11 s on 4 vCPUs (AMD EPYC).", "HSE06 single point with band energies (23 atoms, 3×3×3 k-mesh, bands at 1 k-point): 37 s on 16 vCPUs (AMD EPYC).", "Together these used 22 vCPU-hours and 7 s of an H100.", "These runs were for 8 cuts of its faces together."]}}